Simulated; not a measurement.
{"formula": "SrNiC2", "space_group": "Amm2", "property": "second-order optical susceptibility", "method": {"name": "r²SCAN perturbation theory to third order, for the electrons at low frequency with the ions held", "program": "The DFT code, with our own scripts for the figures over directions", "known_error": "The error of these figures isn't known, since our tests against measurement counted no such run."}, "notes": ["The response has local fields but no excitons, and keeps r²SCAN's own gap, which is about 0.2 eV on its k-mesh, though a mesh can miss the band edges.", "The remaining notes are on the crystal's structure and ground state.", "In an intermetallic compound, boride, carbide or silicide of a transition metal, the gap in r²SCAN can be too wide as well as too narrow."], "caution": "Some of these results are doubtful; see the notes after them.", "structure": {"cell": {"a": 4.01, "b": 4.573, "c": 6.119}, "sites": [["Sr", "2a", 0, 0, 0], ["Ni", "2b", 0.5, 0, 0.3805], ["C", "4e", 0.5, 0.1452, 0.6871]], "relaxed_in": "r²SCAN", "starting_structure": "a calculated one from the Alexandria database"}, "values": {"powder_d_pm_per_V": null, "largest_d_with_pump_and_harmonic_polarised_alike_pm_per_V": null}, "ground_state": {"method": "r²SCAN", "program": "dft", "energy_above_hull_meV_per_atom": 0, "magnetic_order": "none"}, "notes_on_the_results": {"notes": ["This run failed a check, so its figures are only in these notes, as calculated, and aren't given as values. In r²SCAN the gap is only 0.18 eV, under our limit of 0.3 eV, below which a response of third order may be far off. In r²SCAN the least direct gap is only 0.48 eV, under our limit of 0.7 eV, below which a response of third order depends strongly on the gap, and may not be converged.", "d = χ⁽²⁾/2 in pm/V, with x, y and z along a, b and c: d₃₂ = +207, d₃₃ = +81.4, d₃₁ = −44.5, and symmetry gives the rest.", "Kurtz and Perry's root mean square over orientations, as for a powder, is 143 pm/V. With the pump and its harmonic polarised alike, d reaches 257 pm/V, at θ = 52° from z and φ = 90° from x.", "The electrons' refractive index at low frequency is 2.792 for light polarised along a, 3.413 along b and 3.649 along c. Miller's ratio, the powder's d over the cube of the mean susceptibility of 9.92, is 0.147 pm/V. The run bounds its own numerical error at 1.39 pm/V in an entry of d."]}, "run_times": {"this_property": ["r²SCAN DFPT Raman tensors and χ⁽²⁾ with their ground state (4 atoms, 6×6×6 k-mesh, 2,548-point k-mesh for the density and further k-points of its own for the field's response): 5.2 min on 16 vCPUs (Intel Xeon)."]}}